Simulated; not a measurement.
{"formula": "Sb5Se5S2", "space_group": "C2/m", "property": "Bader charges", "method": {"name": "r²SCAN+rVV10, with Bader's analysis of the density", "program": "our DFT code", "known_error": "In our tests on over 100 crystals, our DFT code's and VASP's mean charges of an element differed by 0.01 e in the median, and by about 0.3 e at most, in perchlorates, where our DFT code's match a calculation with all the electrons."}, "notes": ["Sites are numbered by element in the order of the structure's list, and are given only where an element's atoms differ by 0.05 e or more.", "A Bader charge is not an oxidation state: in a salt it's usually smaller, and in an alloy it also counts how the atoms share the space.", "Our own script averages the atoms' charges, and gives any maximum of the density on a bond between two like atoms of a non-metal or metalloid to those atoms.", "Electrons between the atoms, as in an electride, count as an atom's unless the density has a maximum there.", "The values leave out spin–orbit coupling."], "structure": {"cell": {"a": 13.271, "b": 4.193, "c": 12.095, "beta": 105.47}, "sites": [["Sb", "2a", 0, 0, 0], ["Sb", "4i", 0.1241, 0, 0.4392], ["Sb", "4i", 0.3394, 0, 0.1678], ["Se", "2d", 0, 0.5, 0.5], ["Se", "4i", 0.2639, 0, 0.6423], ["Se", "4i", 0.3443, 0, 0.948], ["S", "4i", 0.0387, 0, 0.7917]], "relaxed_in": "r²SCAN+rVV10", "starting_structure": "a calculated one from the Alexandria database"}, "values": {"mean_charges_e": {"Sb": 1.03, "Se": -0.69, "S": -0.84}, "charges_of_unlike_sites_e": {"Se1": -0.75, "Se2": -0.69, "Se3": -0.66}, "mean_basin_volumes_Å3": {"Sb": 23.5, "Se": 30.4, "S": 27.5}}, "ground_state": {"method": "r²SCAN+rVV10", "program": "our DFT code", "energy_above_hull_meV_per_atom": 87, "magnetic_order": "none"}, "run_times": {"this_property": ["Our DFT code, r²SCAN+rVV10 single point with Bader charges (12 atoms, 288 k-points): 25 s on 16 vCPUs (AMD EPYC)."]}}